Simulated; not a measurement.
{"formula": "TaVO5", "space_group": "P2_1/c", "property": "point defect", "of": {"defect": "Si on V's site", "site": ["V", "4e", 0.1544, 0.7406, 0.562]}, "method": {"name": "DD-RSH-CAM supercell at one k-point, with the atoms held where r²SCAN left them after a search in PBEsol (or, for a state with two separate holes, where PBEsol+U then moved them), and corrected for its size", "program": "VASP 6.6.1, with our DFT code for the band gap and the permittivities, and pydefect 0.10.1 for the correction", "known_error": "Four deep acceptors' levels were 0.4 to 1.2 eV deeper than measured. No level for a second hole on a separate O was checked against measurement."}, "notes": ["Charges from +1 to −1 were calculated, in a supercell of 112 atoms whose images lie 11.1 Å apart. There, at one mean-value k-point, away from Γ, VASP relaxed eleven defect structures with PBEsol, and then, with r²SCAN, the best at each charge that the defect held. A relaxation stops, often at its first step in the second functional, once it is predicted to gain under 4 meV more in the first or 8 meV in the second, and that gain is counted. One that runs out of steps may have up to 50 meV left. The size correction (after Kumagai and Oba) uses a static permittivity of 25 to 44 by axis. Of two sites it is on the one that is lowest at a charge of −1, by 0.00 eV in PBEsol. Its other charges were started only there, and on another site its levels may differ.", "VASP then ran DD-RSH-CAM on four of the defect's structures and on the perfect cell, with the atoms held. Those are the states that were stable in r²SCAN or might become so, and the hybrid hasn't tested any other charge. The valence-band top is the perfect cell's highest level, moved by r²SCAN's step from its k-point to the true top, and the gap of 5.1 eV is DD-RSH-CAM's by our DFT code. These values leave out spin–orbit coupling, which hardly changes the ground state's gap. DD-RSH-CAM's share of exact exchange falls from 100% at short range to 23% at long range, which is the inverse of the crystal's electronic permittivity, and is half way between at 0.4 Å. Where a band edge is made of d levels whose shell isn't full, DD-RSH-CAM's gap can be far too wide: by 1 to 3 eV in the monoxides from MnO to NiO (Liu et al., 2020, J. Phys.: Condens. Matter 32, 015502). In our tests it is 0.7 eV too wide in TiO₂, whose shell is empty, and in LiCoO₂, whose cobalt has no moment, it is 6.5 eV where HSE06 gives 4.2.", "The remaining notes are on the crystal's structure and ground state.", "In our tests on thirteen oxides of pentavalent V, the gap in r²SCAN was from 13% narrower than the measured one to 30% wider, and more often wider."], "caution": "Some of these results are doubtful; see the notes after them.", "values": {"host_band_gap_eV": 5.13, "stable_charges": [1, 0, -1], "further_charges_may_be_stable": true, "transition_levels": [{"charges": "+1/0", "above_valence_band_eV": 1.66, "below_conduction_band_eV": 3.48}, {"charges": "0/-1", "above_valence_band_eV": 1.96, "below_conduction_band_eV": 3.17}]}, "structure": {"cell": {"a": 13.778, "b": 5.53, "c": 13.901, "beta": 120.34}, "sites": [["Ta", "4e", 0.0587, 0.2472, 0.3578], ["Ta", "4e", 0.4413, 0.7486, 0.7991], ["V", "4e", 0.1544, 0.7406, 0.562], ["V", "4e", 0.3457, 0.2424, 0.9076], ["O", "4e", 0.0054, 0.5197, 0.2604], ["O", "4e", 0.0768, 0.7452, 0.1268], ["O", "4e", 0.1194, 0.5251, 0.9724], ["O", "4e", 0.128, 0.0237, 0.9925], ["O", "4e", 0.2045, 0.248, 0.3654], ["O", "4e", 0.2953, 0.7425, 0.1611], ["O", "4e", 0.3749, 0.522, 0.3669], ["O", "4e", 0.378, 0.0234, 0.3509], ["O", "4e", 0.423, 0.2371, 0.5499], ["O", "4e", 0.4971, 0.0192, 0.757]], "relaxed_in": "r²SCAN", "starting_structure": "a calculated one from the Materials Project"}, "ground_state": {"method": "r²SCAN", "program": "our DFT code", "energy_above_hull_meV_per_atom": 0, "magnetic_order": "none"}, "notes_on_the_results": {"notes": ["At a charge of +1, DD-RSH-CAM was also run on a state with two holes on separate O atoms and parallel spins, which PBEsol and r²SCAN seldom keep. For its structure, VASP relaxed the state at a charge of 0 in PBEsol with a Hubbard U of 7 eV on O's 2p shell. It then started a second hole on each of two likely O atoms nearby, in turn, and kept the lowest result. The atoms' moves as that hole settled were added to the structure that the hybrid has at 0, and the atoms were held there. No energy here includes the U. With its holes 2.6 Å apart, and 1.5 and 1.6 Å from the defect, it lies 0.65 eV below the search's own state at a charge of +1, and so is the one that counts. The search's state has no spin, and holds both holes in an O–O bond of 1.59 Å, a peroxide. The search may have missed a peroxide on another pair of O atoms that is lower than either state. That would put the second hole's level further above the valence-band top, and could leave the charge between the two levels unstable. The separate holes were calculated on no other pair of O atoms, nor with opposed spins, so a state with two holes may lie lower than any here. Nor was a third hole started on a further O, which might add a level.", "As the Fermi level rises through the gap, the defect's charge goes from +1 to 0, then −1. (+1/0) lies 1.66 eV above the valence-band top and 3.48 eV below the conduction-band bottom. (0/−1) lies 1.96 eV above the valence-band top and 3.17 eV below the conduction-band bottom.", "Counting from the valence-band top, the study from r²SCAN's energies, in HSE06's gap of 3.6 eV, has (0/−1) at 0.94 eV. That puts (0/−1) 2.67 eV below HSE06's conduction-band bottom. That study's energy at a charge of 0 isn't plain r²SCAN's, whose self-interaction tends to spread a carrier. The trapped hole's energy is taken from its orbital, as calculated in the same structure without that carrier. That study's figures are by VASP.", "At a charge of −1, it has 4 O at 1.63 Å, where V had 4 O at 1.69 to 1.72 Å. At a charge of 0, with one unpaired electron and 78% of the atoms' spin on one O, it has 4 O at 1.61 to 1.66 Å, where V had 4 O at 1.69 to 1.72 Å. At a charge of +1, with two unpaired electrons and 83% of the atoms' spin on two O, it has 4 O at 1.58 to 1.70 Å, where V had 4 O at 1.69 to 1.72 Å.", "At a charge of +1, DD-RSH-CAM leaves a force of 2.9 eV/Å, net of any in the perfect cell, on an atom, so that state might gain up to some tenths of an eV by relaxing. With self-interaction taken out, the study in r²SCAN traps a hole 0.94 eV from the valence-band top, at a charge of 0. Methods can differ by half an eV or more on such a carrier, even on one structure.", "Except in the state with two separate holes, each charge's spin was chosen at a k-point that splits degenerate levels, and in PBEsol unless another came close there, so a higher one may be the true one. Only the nearest neighbours are listed, so longer bonds may be left out.", "In the study in r²SCAN, the defect traps its first hole 0.38 eV more deeply than the perfect crystal does, and in the hybrid it binds its second 0.30 eV less deeply than its first. So the last hole at a charge of +1 may be bound hardly more deeply, if at all, than one that traps itself in the perfect crystal: it may belong or pass to the host, and that charge may not be stable."]}, "run_times": {"this_property": ["Our DFT code, r²SCAN DFPT permittivity and Born charges with their ground state (56 atoms, 16 k-points, further k-points of its own for the field's response): 1.9 min on 16 vCPUs (AMD EPYC).", "Our DFT code, RPA@r²SCAN dielectric matrix at one q-point with its ground state (56 atoms, 2 k-points, 3,813 empty bands, 100 eV screening cutoff): 9.1 min on 16 vCPUs (AMD EPYC).", "Our DFT code, DD-RSH-CAM single point (56 atoms, 8 k-points): 6.3 min on 32 vCPUs (AMD EPYC).", "Our DFT code, HSE06 single point (56 atoms, 8 k-points): 3.6 min on 32 vCPUs (AMD EPYC).", "Our DFT code, r²SCAN single point with band energies (56 atoms, 30 k-points, bands at 4 k-points): 22 s on 16 vCPUs (AMD EPYC).", "Our DFT code, r²SCAN DFPT Γ-point phonons, permittivity and Born charges with their ground state (56 atoms, 16 k-points, further k-points of its own for the field's response): 8.1 min on 16 vCPUs (AMD EPYC).", "pydefect, finite-size charge corrections, 21 runs: 2 to 4 s each on 4 vCPUs, summing to 54 s.", "Its runs, timed or not, include those on the perfect crystal, and the semilocal search for the defect's structures."]}}